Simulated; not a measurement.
{"formula": "V2Te3", "space_group": "C2/m", "property": "orbital make-up of the electronic states", "method": {"name": "r²SCAN+rVV10, with Löwdin's projections of the states", "program": "our DFT code", "known_error": "In our tests on 61 crystals, our DFT code and VASP agreed within 0.05 eV on a centre and 1 point on a share nine times in ten, but another choice of orbitals often changes a share by 10 to 60% of itself, and typically moves a centre by 0.1 eV, or by 0.3 for an early metal's d and 0.7 for a metal's p."}, "notes": ["Our DFT code projects the states on free atoms' orbitals, made orthogonal by Löwdin's method, and our own script averages over energy, so counts and shares are approximate.", "A shell's centre is the mean energy of the middle 80% of its filled states, over all its element's atoms, and its marks are the means around their 10% and 90% points. Its count includes its share of the bonds, so a formally empty shell has one too.", "Energies are from the valence-band top, and states are counted down to −17 eV. A shell may have gaps between its marks, so its centre is a mean and needn't be a level. Weight in a distant band can pull a mark far out, and the centre too.", "The shares of the highest filled and the lowest empty state are means over any states that are degenerate with them. Those within 0.3 eV can differ, since a flatter band nearby can outweigh that state.", "The rest of the states lies in shells that aren't named, such as most elements' outer s, or in no orbital, as between the atoms. Most metals' empty p shells aren't projected on, so their neighbours' counts and shares take in part of that weight.", "These states are calculated without spin–orbit coupling, which would split Te 5p.", "The remaining notes are on the crystal's structure and ground state.", "Without a U, the gap in r²SCAN+rVV10 of a compound with moments on an open d shell can be several times too narrow.", "r²SCAN+rVV10 can choose the wrong magnetic order, or give one to a crystal that really has none."], "values": {"filled_shells": {"V 3d": {"electrons_per_atom": 3.9, "centre_eV": -1.69, "lower_mark_eV": -4.3, "upper_mark_eV": -0.5}, "Te 5s": {"electrons_per_atom": 1.8, "centre_eV": -11.3, "lower_mark_eV": -12.3, "upper_mark_eV": -7.7}, "Te 5p": {"electrons_per_atom": 4.3, "centre_eV": -2.93, "lower_mark_eV": -4.9, "upper_mark_eV": -1.0}}, "shares_within_0.3_eV_of_the_valence_band_top_percent": {"Te 5p": 53, "V 3d": 42, "Te 5s": 1, "the rest": 4}, "shares_within_0.3_eV_of_the_conduction_band_bottom_percent": {"V 3d": 77, "Te 5p": 19, "Te 5s": 1, "the rest": 4}, "shares_of_the_highest_filled_state_percent": {"Te 5p": 68, "V 3d": 28, "the rest": 3}, "shares_of_the_lowest_empty_state_percent": {"V 3d": 87, "Te 5p": 9, "the rest": 4}}, "structure": {"cell": {"a": 14.426, "b": 3.519, "c": 12.244, "beta": 123.84}, "sites": [["V", "4i", 0.0769, 0, 0.1306], ["V", "4i", 0.2657, 0, 0.602], ["Te", "4i", 0.0756, 0, 0.3548], ["Te", "4i", 0.3029, 0, 0.2911], ["Te", "4i", 0.3973, 0, 0.0261]], "relaxed_in": "r²SCAN+rVV10", "starting_structure": "a calculated one from the Open Quantum Materials Database"}, "ground_state": {"method": "r²SCAN+rVV10", "program": "our DFT code", "energy_above_hull_meV_per_atom": 145, "magnetic_order": "antiferromagnetic"}, "notes_on_the_results": {"notes": ["The remaining notes are on the crystal's structure and ground state.", "Another structure of this formula, one built by analogy in space group P-1, lies 140 meV per atom below the crystal."]}, "run_times": {"this_property": ["Our DFT code, r²SCAN+rVV10 single point with density of states (10 atoms, 9×9×9 k-mesh, 16×16×16 k-mesh for the density of states, spin-polarised): 9.4 min on 16 vCPUs (AMD EPYC)."]}}